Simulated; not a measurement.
{"formula": "Y5ZrAs6", "space_group": "C2/m", "property": "orbital make-up of the electronic states", "method": {"name": "r²SCAN, with Löwdin's projections of the states", "program": "our DFT code", "known_error": "In our tests on 61 crystals, our DFT code and VASP agreed within 0.05 eV on a centre and 1 point on a share nine times in ten, but another choice of orbitals often changes a share by 10 to 60% of itself, and typically moves a centre by 0.1 eV, or by 0.3 for an early metal's d and 0.7 for a metal's p."}, "notes": ["Our DFT code projects the states on free atoms' orbitals, made orthogonal by Löwdin's method, and our own script averages over energy, so counts and shares are approximate.", "A shell's centre is the mean energy of the middle 80% of its filled states, over all its element's atoms, and its marks are the means around their 10% and 90% points. Its count includes its share of the bonds, so a formally empty shell has one too.", "Energies are from the Fermi level, and states are counted down to −17 eV. A shell may have gaps between its marks, so its centre is a mean and needn't be a level. Weight in a distant band can pull a mark far out, and the centre too.", "Densities of states are of both spins, and are converged to about 5%, except beside narrow peaks and in dips. Those at the Fermi level are averaged over about 0.1 eV, so beside a steep edge they take in its tail.", "The rest of the states lies in shells that aren't named, such as most elements' outer s, or in no orbital, as between the atoms. Most metals' empty p shells aren't projected on, so their neighbours' counts and shares take in part of that weight.", "The d shell of Y is wide enough to take in part of the neighbours' states, so its weight in the filled states and at the Fermi level can be too high."], "structure": {"cell": {"a": 7.047, "b": 12.194, "c": 7.043, "beta": 109.53}, "sites": [["Y", "2a", 0, 0, 0], ["Y", "4g", 0, 0.3312, 0], ["Y", "4h", 0, 0.166, 0.5], ["Zr", "2d", 0, 0.5, 0.5], ["As", "4i", 0.258, 0, 0.7454], ["As", "8j", 0.2433, 0.3379, 0.7438]], "relaxed_in": "r²SCAN", "starting_structure": "a calculated one from the Alexandria database"}, "values": {"filled_shells": {"Y 4d": {"electrons_per_atom": 2.0, "centre_eV": null, "lower_mark_eV": null, "upper_mark_eV": -1.4}, "Zr 4d": {"electrons_per_atom": 2.8, "centre_eV": null, "lower_mark_eV": null, "upper_mark_eV": -1.3}, "As 4s": {"electrons_per_atom": 1.5, "centre_eV": -11.02, "lower_mark_eV": -11.5, "upper_mark_eV": -10.4}, "As 4p": {"electrons_per_atom": 3.9, "centre_eV": -2.96, "lower_mark_eV": -4.3, "upper_mark_eV": -1.7}}, "states_at_the_fermi_level_per_eV_per_atom": 0.18, "mean_states_per_eV_per_atom_in_ranges_from_the_fermi_level": {"−1.5 to 0 eV": 0.13, "−0.3 to 0 eV": 0.15, "0 to 0.3 eV": 0.23, "0 to 1.5 eV": 0.38}, "shares_at_the_fermi_level_percent": {"Y 4d": 53, "Zr 4d": 25, "As 4p": 18, "the rest": 4}, "states_at_the_fermi_level_per_eV_per_atom_of_its_element": {"Y 4d": 0.23, "Zr 4d": 0.53, "As 4s": 0.001, "As 4p": 0.066}}, "ground_state": {"method": "r²SCAN", "program": "our DFT code", "energy_above_hull_meV_per_atom": 7, "magnetic_order": "none"}, "repeats": [{"of": "the analysis of the shells", "report": ["Where the record gives no value, any figure that this repeat has for it isn't a value either.", "Our own script projected VASP's r²SCAN states of our DFT code's structure on free atoms' orbitals, made orthogonal by Löwdin's method, so counts and shares are approximate.", "Filled states per atom, of the shells that this analysis covers, with their centre, and in brackets their mean energies around the 10% and the 90% mark: Y 4d, 2.0 electrons at −3.31 eV (−9.34 to −1.40); Zr 4d, 2.7 electrons at −3.10 eV (−7.26 to −1.24); As 4s, 1.5 electrons at −11.02 eV (−11.51 to −10.35); As 4p, 3.9 electrons at −2.95 eV (−4.31 to −1.74).", "Energies are from the Fermi level, and states are counted down to −17 eV. A shell may have gaps between its marks, and a little weight in a distant band can pull either one far out. The d shell of Y is wide enough to take in part of its neighbours' states, so its count can be too high."]}, {"of": "the analysis of the Fermi level", "report": ["Where the record gives no value, any figure that this repeat has for it isn't a value either.", "Our own script projected VASP's r²SCAN states of our DFT code's structure on free atoms' orbitals, made orthogonal by Löwdin's method, so counts and shares are approximate.", "States at the Fermi level, per eV and per atom of each element: Y 4d 0.229, Zr 4d 0.544, As 4s 0.001 and As 4p 0.065. So the states there are 53% Y 4d, 25% Zr 4d, 18% As 4p and 4% in other orbitals. The d shell of Y is wide enough to take in part of its neighbours' states, so its share can be too high.", "All the states, of both spins, per eV and atom: 0.181 at the Fermi level. Below it they average 0.149 over 0.3 eV and 0.128 over 1.5 eV, and above it 0.229 and 0.380.", "Within 1.5 eV of the Fermi level, and averaged over about 0.1 eV, that density is highest (0.71) at the upper end of that range. It is lowest (0.083) at −0.90 eV."]}], "notes_on_the_results": {"notes": ["Part of Y 4d lies far down, among the s bands, which pull its lower mark down to −9.5 eV, and can pull its centre too, which comes out at −3.36 eV, so neither is given as a value.", "Part of Zr 4d lies far down, among the s bands, which pull its lower mark down to −7.4 eV, and can pull its centre too, which comes out at −3.11 eV, so neither is given as a value.", "Within 1.5 eV of the Fermi level the density of states, per eV and atom and averaged over about 0.1 eV, is highest (0.70) at the upper end of that range. Within 1.5 eV of the Fermi level it is lowest (0.085) at −0.90 eV."]}, "run_times": {"this_property": ["Our DFT code, r²SCAN single point with density of states (12 atoms, 6×6×6 k-mesh, 1,210-point k-mesh for the density of states): 67 s on 16 vCPUs (Intel Xeon)."]}}